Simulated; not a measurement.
{"formula": "Na2ZnSiS4", "space_group": "I-4", "property": "band gap", "method": {"name": "HSE06, without phonons or spin–orbit coupling, but for the values that name the coupling", "program": "dft", "known_error": "In our tests on crystals other than halides to which it gave 4 to 6 eV, HSE06 missed 14 measured band gaps by 0.4 eV on average, nearly always too narrow, and 28 edges of absorption by as much, either way."}, "values": {"band_gap_eV": 4.42, "gap_type": "direct", "valence_top_at": "Γ", "conduction_bottom_at": "Γ", "least_direct_gap_eV": 4.42, "band_gap_with_spin_orbit_eV": 4.42}, "structure": {"cell": {"a": 6.283, "c": 8.927}, "sites": [["Na", "2a", 0, 0, 0], ["Na", "2c", 0, 0.5, 0.25], ["Zn", "2b", 0, 0, 0.5], ["Si", "2d", 0, 0.5, 0.75], ["S", "8g", 0.1785, 0.2718, 0.6256]], "relaxed_in": "r²SCAN", "starting_structure": "a calculated one, made by putting other elements into a structure from the Materials Project or the Crystallography Open Database and relaxing it with the learned potential PET-OMat"}, "ground_state": {"method": "r²SCAN", "program": "dft", "energy_above_hull_meV_per_atom": 17, "band_gap_eV": 3.89, "magnetic_order": "none"}, "notes_on_the_results": {"notes": ["Spin–orbit coupling doesn't change the gap in r²SCAN on this structure, and so is taken not to change HSE06's."]}, "run_times": {"this_property": ["HSE06 single point with band energies (8 atoms, 3×3×3 k-mesh, bands at 6 k-points): 32 s on 16 vCPUs (AMD EPYC).", "r²SCAN+SOC single point with band energies (8 atoms, 4×4×4 k-mesh, with a search for the band edges over many further k-points): 13 s on 16 vCPUs (Intel Xeon).", "Together these used 12 vCPU-minutes.", "Of these, the runs added for a study of the band edges with spin–orbit coupling (methods run: r²SCAN+SOC) used 3.5 vCPU-minutes.", "A calculation may also rest on runs that weren't added for it."]}}